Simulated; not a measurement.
{"property": "core-level binding energies and their shifts (XPS)", "surface": "α-cristobalite SiO₂(101) with 4.9 single silanols per nm²", "species": "What this step leaves on the surface.", "step": "Co-reactant's ligand exchange, on α-cristobalite SiO₂(101) with 4.9 single silanols per nm²: first MoCl₅ binds at O–H and loses Cl as HCl; and in this step MeOH replaces the grafted group's Cl with OMe, releasing HCl", "equation": "O–MoCl₄* + MeOH → O–MoCl₃(OMe)* + HCl", "notation": "A star marks what is bound to the surface. The atoms before a grafted atom count the surface's hydrogens that its ligands have taken, and it may be bonded to more.", "molecules": ["MoCl₅, molybdenum pentachloride", "MeOH, methanol", "HCl, hydrogen chloride"], "structure_from": "r²SCAN+rVV10 in our DFT code relaxed it, after a search with a learned potential. In that functional the step's energy is -0.53 eV, where a negative one is downhill. That doesn't show that the step occurs, and the product may have lower forms.", "series": ["Core levels after a step on α-cristobalite SiO₂(101) with 4.9 single silanols per nm²: first MCl₅ binds at O–H and loses Cl as HCl; and in this step MeOH replaces the grafted group's Cl with OMe, releasing HCl, changing the central atom M", "Core levels after a step on α-cristobalite SiO₂(101) with 4.9 single silanols per nm²: first a precursor of Mo binds at O–H and loses Cl as HCl; and in this step MeOH replaces the grafted group's Cl with OMe, releasing HCl, changing the rest of the precursor", "Core levels after a step on α-cristobalite SiO₂(101) with 4.9 single silanols per nm²: first MoCl₅ binds at O–H and loses Cl as HCl; and in this step HY replaces the grafted group's Cl with Y, releasing HCl, changing the molecule HY"], "slab": "The slab was cut from the bulk crystal, with two sheets of tetrahedra. Its lowest layers are held at the bulk's places, and their cut bonds are capped with H. Its top was annealed with the learned potential PET-MAD-S 1.6, and r²SCAN+rVV10 then chose among several forms. Here its cell has 65 O, 32 Si, 18 H, Mo, 3 Cl and C in all, on 1.63 nm², which makes 0.61 of the added species per nm².", "definition": "A binding energy is the energy that takes one electron out of that atom's core shell, with the other electrons relaxed and the nuclei held, as in the main line of an X-ray photoelectron spectrum (XPS). It counts from the clean face's vacuum level, with the substrate's own lines held where they are on the clean face, as spectra are aligned in practice. A measured spectrum counts from the sample's Fermi level, and so lies several eV lower, so it's the distances between the lines here, the substrate's included, that compare with one. A shift is this line less the other, so that a positive one is a higher binding energy. Its initial-state part is the change in the depth of the shell's Kohn–Sham level without a hole, and its final-state part is the rest, which is negative where the hole is better screened. Satellites, multiplets and vibrations are left out.", "method": "Plane-wave PAW DFT in VASP 6.6.1, in r²SCAN, HSE06 and PBEsol, all on that one structure, with a cutoff of 450 eV, real-space projectors, Gaussian smearing of 0.05 eV, the Γ point, and the Coulomb kernel cut off across the vacuum. The PAW files are O, Si_GW, H, Mo_sv, Cl_GW and C. Each energy is the difference of two self-consistent total energies, with and without the hole (ΔSCF). The hole is spherical and has no spin, and the rest of the core is frozen. The runs are spin-polarised, with the total moment held at 1 μB. The electron leaves the slab. Our own classical correction turns the thin slab, with a hole in every cell, into a thick solid with one hole. It treats the hole as a charge in a layered dielectric (after Komsa and Pasquarello, Phys. Rev. Lett. 110, 095505, 2013), whose permittivity is the slab's own answer to a field in r²SCAN. With a hole the bands' fillings are held, with few or no empty bands, so VASP's warnings of too few bands and of their order are expected. The energy is minimised until a step gains under 3 meV, or for at most 21 steps (twice, if those still gain over 30), in PBEsol from the ground state's orbitals, and then in each other functional from the last one's. That aims at the state which grows out of the ground state, though where the hole pulls an empty level down, electrons can drift into it. Charges are Bader's, from critic2, and count the hole's own. They're only a rough guide to a shift, since a hole makes its atom's basin swell, and the border between two atoms of one element moves easily. So a species' gain of Bader electrons overstates what the hole draws from the slab, most of all where its atom is bonded to the surface. A bond here is a distance within about 0.4 Å of the sum of two covalent radii.", "scale": "", "known_errors": "Our lab check was on OH, water and small molecules on oxides, half of them on TiO₂. r²SCAN missed 14 measured shifts between two lines of one element in one sample by 0.30 eV on average, or 11% of their mean size (HSE06 by 0.31 eV and PBEsol by 0.29 eV), and by 1.1 at most, and had the right sign in 14 of the 14 of 0.2 eV or more. It missed 4 distances between lines of unlike elements by 0.34 eV on average, or 0.16% (HSE06 by 0.26 eV and PBEsol by 0.53 eV), and by 0.5 at most. That met our own marks. It had no case like this one, with such a species on this sort of substrate, so these values' errors may be larger. A transition metal's own line in a compound is less sure: r²SCAN missed 6 measured shifts of Ti, Cr, Fe and Co between gases by 0.45 eV on average, or 18% (HSE06 by 0.30 eV). The scale of Mo is set in a metallic crystal, and carries over to other materials less well. On such scales r²SCAN's binding energies of gases were off from measurements by -0.1 to +0.1 eV for Sn, -1.2 to -0.3 eV for Ti, -1.1 to -0.3 eV for Cr, +0.3 to +0.4 eV for Fe and +0.2 to +0.9 eV for Co (at most 0.3%), and no other element was tested. A distance between such a line and another element's has that error too, and shifts between like compounds should be surer. On the molecules by which we chose the PAW files, r²SCAN's shifts differed on average from those of all-electron PySCF, whose whole core relaxes, by 0.17 eV for Mo (3%; 4 molecules; 0.04 eV in the final-state part alone), 0.09 eV for Cl (3%; 7 molecules; 0.03 eV in the final-state part alone), 0.03 eV for O (2%; 8 molecules; 0.05 eV in the final-state part alone), 0.05 eV for C (1%; 10 molecules; 0.03 eV in the final-state part alone) and 0.18 eV for Si (7%; 6 molecules; 0.11 eV in the final-state part alone). In tests on a few insulators and semiconductors, a line moved by 0.03 eV on average and 0.16 at most with the holes twice as far apart, at the same coverage (21 holes, in PBEsol); by 0.03 eV on average and 0.10 at most with a thicker slab (9 holes, in PBEsol); by 0.01 eV on average and 0.08 at most with a finer k-mesh (15 holes, in PBEsol); by 0.03 eV on average and 0.13 at most with a cutoff of 600 eV and exact projectors (9 holes, in r²SCAN). Between our thin slabs of one compound, the distance of the substrate's own lines from each other varies by up to about 0.4 eV (0.7 in SrTiO₃). No shift of a surface species from a free molecule was checked against measurements, and such a one also has the error of the face's vacuum level. The lines are for this coverage, and include the field of the species in the other cells. In three PBEsol tests outside metals, a quarter of the coverage moved a line by 0.14 to 0.37 eV, or 14 to 27% of the species' change to the vacuum level. A line also depends on its structure: bonds 0.02 Å shorter moved one molecule's Hf 4f by 0.22 eV.", "substrate": {"about": "Its own lines are of a hole on one atom near the clean slab's middle, which is only 4 Å under its outermost atoms, moved by their initial-state shifts to the mean of that element's atoms there.", "binding_energy_eV": {"Si 2p3/2": {"r²SCAN": 108.64, "HSE06": 108.69, "PBEsol": 108.4}, "O 1s": {"r²SCAN": 537.97, "HSE06": 537.95, "PBEsol": 537.94}}, "electronic_permittivity_in_the_slab's_middle_in_r²SCAN": 2.2, "change_of_the_vacuum_level_from_the_clean_face's_in_r²SCAN_eV": 0.0}, "lines": [{"line": "Mo 3d5/2", "atom": "Mo1", "which_is": "Mo in CH3Cl3MoO, bonded to O and 3 Cl, and to 2 O of the surface", "atoms_like_it_with_itself": 1, "bond_lengths_ang": {"O": [1.81], "Cl": [2.26, 2.36, 2.43], "surface O": [1.87, 2.35]}, "height_over_the_clean_face's_outermost_heavy_atom_ang": 1.3, "doubt": "The atom has a moment, so its measured line is split by the hole's spin, and this is only about the mean of those parts. The functionals differ by over 1 eV, which is far more than usual.", "binding_energy_eV": {"r²SCAN": 238.18, "HSE06": 238.97, "PBEsol": 237.6}, "shifts": [{"from": "free Mo(CO)6's Mo bonded to 6 C", "eV": {"r²SCAN": 3.33, "HSE06": 4.12, "PBEsol": 2.8}, "initial-state_part_in_r²SCAN_eV": 3.87, "final-state_part_in_r²SCAN_eV": -0.54}], "in_r²SCAN": {"bader_charge_without_and_with_the_hole_e": [2.34, 2.06], "species'_gain_of_bader_electrons_with_the_hole": 0.37, "moment_without_and_with_the_hole_muB": [0.83, 0.72], "correction_for_the_hole's_images_already_included_eV": 2.18}}, {"line": "Cl 2p3/2", "atom": "Cl2", "which_is": "Cl in CH3Cl3MoO, bonded to Mo", "atoms_like_it_with_itself": 3, "bond_lengths_ang": {"Mo": [2.36]}, "hydrogen_bonds": ["accepted from O, 2.12 Å from the H"], "height_over_the_clean_face's_outermost_heavy_atom_ang": 1.4, "binding_energy_eV": {"r²SCAN": 204.48, "HSE06": 204.53, "PBEsol": 204.48}, "shifts": [{"from": "free HCl's Cl bonded to H", "eV": {"r²SCAN": -2.91, "HSE06": -2.86, "PBEsol": -2.91}, "initial-state_part_in_r²SCAN_eV": -0.4, "final-state_part_in_r²SCAN_eV": -2.51}], "in_r²SCAN": {"bader_charge_without_and_with_the_hole_e": [-0.54, 0.08], "species'_gain_of_bader_electrons_with_the_hole": 0.16, "range_of_the_like_atoms'_initial-state_shifts_from_this_one_eV": [-0.3, 0.23], "correction_for_the_hole's_images_already_included_eV": 2.18}}, {"line": "O 1s", "atom": "O3", "which_is": "O in CH3Cl3MoO, bonded to C and Mo", "atoms_like_it_with_itself": 1, "bond_lengths_ang": {"C": [1.4], "Mo": [1.81]}, "height_over_the_clean_face's_outermost_heavy_atom_ang": 2.4, "binding_energy_eV": {"r²SCAN": 538.13, "HSE06": 538.15, "PBEsol": 538.2}, "shifts": [{"from": "the substrate's own line", "eV": {"r²SCAN": 0.16, "HSE06": 0.19, "PBEsol": 0.26}, "initial-state_part_in_r²SCAN_eV": 1.57, "final-state_part_in_r²SCAN_eV": -1.41}, {"from": "free MeOH's O bonded to H and C", "eV": {"r²SCAN": -0.97, "HSE06": -0.95, "PBEsol": -0.98}, "initial-state_part_in_r²SCAN_eV": 2.25, "final-state_part_in_r²SCAN_eV": -3.22}], "in_r²SCAN": {"bader_charge_without_and_with_the_hole_e": [-1.01, -0.67], "species'_gain_of_bader_electrons_with_the_hole": 0.25, "correction_for_the_hole's_images_already_included_eV": 2.21}}, {"line": "C 1s", "atom": "C4", "which_is": "C in CH3Cl3MoO, bonded to 3 H and O", "atoms_like_it_with_itself": 1, "bond_lengths_ang": {"H": [1.09, 1.09, 1.09], "O": [1.4]}, "height_over_the_clean_face's_outermost_heavy_atom_ang": 2.7, "binding_energy_eV": {"r²SCAN": 292.46, "HSE06": 292.48, "PBEsol": 292.35}, "shifts": [{"from": "free MeOH's C bonded to 3 H and O", "eV": {"r²SCAN": -0.05, "HSE06": -0.04, "PBEsol": -0.13}, "initial-state_part_in_r²SCAN_eV": 1.33, "final-state_part_in_r²SCAN_eV": -1.38}], "in_r²SCAN": {"bader_charge_without_and_with_the_hole_e": [0.45, -0.55], "species'_gain_of_bader_electrons_with_the_hole": 0.16, "correction_for_the_hole's_images_already_included_eV": 2.28}}, {"line": "O 1s", "atom": "O5", "which_is": "surface O bonded to H and Si, and to Mo of the species", "atoms_like_it_with_itself": 1, "bond_lengths_ang": {"H": [0.98], "Si": [1.68], "species Mo": [2.35]}, "hydrogen_bonds": ["donated to O, 1.94 Å from the H"], "height_over_the_clean_face's_outermost_heavy_atom_ang": -0.1, "binding_energy_eV": {"r²SCAN": 539.03, "HSE06": 539.06, "PBEsol": 538.92}, "shifts": [{"from": "the substrate's own line", "eV": {"r²SCAN": 1.06, "HSE06": 1.11, "PBEsol": 0.98}, "initial-state_part_in_r²SCAN_eV": 1.16, "final-state_part_in_r²SCAN_eV": -0.1}], "in_r²SCAN": {"bader_charge_without_and_with_the_hole_e": [-1.46, -0.92], "correction_for_the_hole's_images_already_included_eV": 2.06}}, {"line": "O 1s", "atom": "O6", "which_is": "surface O bonded to Si, and to Mo of the species", "atoms_like_it_with_itself": 1, "bond_lengths_ang": {"Si": [1.65], "species Mo": [1.87]}, "height_over_the_clean_face's_outermost_heavy_atom_ang": -0.3, "binding_energy_eV": {"r²SCAN": 537.37, "HSE06": 537.38, "PBEsol": 537.38}, "shifts": [{"from": "the substrate's own line", "eV": {"r²SCAN": -0.6, "HSE06": -0.57, "PBEsol": -0.56}, "initial-state_part_in_r²SCAN_eV": 0.65, "final-state_part_in_r²SCAN_eV": -1.25}], "in_r²SCAN": {"bader_charge_without_and_with_the_hole_e": [-1.3, -0.81], "correction_for_the_hole's_images_already_included_eV": 2.11}}], "agreement_of_the_functionals": {"shifts_whose_sign_they_agree_on": 6, "shifts_whose_sign_they_disagree_on": 0, "other_shifts_within_0.1_eV_of_zero_in_one_or_more": 1, "their_mean_span": "0.25 eV, or 19% of the shifts' mean size"}, "clean_face's_top_atoms'_binding_energies_in_r²SCAN_eV": ["O bonded to H and Si, 0.3 Å deep: 538.52", "O bonded to 2 Si, 1.3 Å deep: 538.13", "O bonded to 2 Si, 1.9 Å deep: 538.04", "O bonded to 2 Si, 2.9 Å deep: 537.98"], "structure": {"about": "In Å, with z along the outward normal. The atoms with lines are numbered, and the rest of the species and the slab's nearest atoms follow.", "cell_ang": [[12.857, 0.0, 0.0], [-2.052, 12.692, 0.0], [0.0, 0.0, 22.0]], "atoms": ["Mo1 0.00 0.00 0.00", "Cl2 0.47 2.31 0.08", "O3 1.34 -0.36 1.17", "C4 2.44 -1.17 1.47", "O5 1.87 0.01 -1.42", "O6 -1.01 0.01 -1.58", "Cl -1.75 0.19 1.41", "Cl -0.25 -2.41 -0.05", "H 2.77 -0.94 2.48", "H 2.14 -2.22 1.39", "H 3.25 -0.96 0.76", "H 2.15 -0.92 -1.54", "Si -1.49 -0.59 -3.03", "Si 2.25 0.96 -2.75", "H 1.48 -2.95 -1.10", "H -1.30 3.19 -0.68", "O 2.50 -0.13 -3.91", "O -1.07 0.52 -4.13", "O -0.71 -1.97 -3.27", "O 0.96 1.86 -3.06", "O -3.06 -0.91 -3.14", "O 3.53 1.93 -2.57", "O 2.23 -2.85 -1.73", "O -1.97 3.65 -1.22", "Si -0.25 1.92 -4.14", "O 4.65 -1.32 -3.00", "Si 3.55 -1.33 -4.18", "O -1.88 -4.32 -2.60"]}, "run_times": ["the ground state of a slab in VASP, in PBEsol and then r²SCAN and then HSE06, with its answer to a field (120 atoms): 2,509 s on 16 vCPUs (Intel Xeon).", "a core hole of a slab in VASP, in PBEsol and then r²SCAN and then HSE06, 6 runs (120 atoms): 1,263 to 2,246 s each on 16 vCPUs (AMD EPYC, Intel Xeon)."]}